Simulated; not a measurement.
{"formula": "Ca3YB24", "space_group": "Cmmm", "property": "relaxed structure and formation energy", "method": {"name": "r²SCAN", "program": "dft", "known_error": "On alloys and other crystals with few anions or none in our tests, it missed measured formation enthalpies by 0.05 eV per atom and volumes by 1.5% on average. Its competing phases and elements may have used one too. Put on one zero, their energies agreed within 0.13 meV per atom in nine of ten, but about one magnetic run in fifty ended in another state."}, "notes": ["A learned potential took the relaxation's first steps, and DFT finished it. No distortion of lower symmetry was looked for, except any that an order of spins or orbitals brings, so the crystal may be unstable against one.", "The hull is built from a list of measured and predicted phases of these elements, in the same method. Most of those were relaxed by a learned potential and then loosely by DFT, which in a few left the potential's cell as it was.", "In our tests the cohesive energies of 22 transition metals missed by 0.4 eV per atom on average, and a compound carries its elements' errors in proportion.", "The states at the Fermi level are averaged over about 0.1 eV.", "A label such as Ca1 counts that element's sites, in the structure's order.", "Our list of phases has no other structure of this formula, so none was compared."], "structure": {"cell": {"a": 8.241, "b": 11.648, "c": 5.831}, "sites": [["Ca", "2a", 0, 0, 0], ["Ca", "4j", 0, 0.2489, 0.5], ["Y", "2b", 0.5, 0, 0], ["B", "4h", 0.1009, 0, 0.5], ["B", "4h", 0.3999, 0, 0.5], ["B", "8p", 0.1005, 0.2493, 0], ["B", "16r", 0.2494, 0.3247, 0.1496], ["B", "16r", 0.2492, 0.4251, 0.3507]], "relaxed_in": "r²SCAN", "before_relaxation": {"source": "a guess, made by putting other elements into another crystal's structure, and relaxing or resizing it with learned potentials", "space_group": "Cmmm", "cell": {"a": 8.232, "b": 11.675, "c": 5.802}, "sites": [["Ca", "2a", 0, 0, 0], ["Ca", "4j", 0, 0.2492, 0.5], ["Y", "2b", 0.5, 0, 0], ["B", "4h", 0.1014, 0, 0.5], ["B", "4h", 0.4001, 0, 0.5], ["B", "8p", 0.1006, 0.2494, 0], ["B", "16r", 0.2495, 0.3246, 0.1497], ["B", "16r", 0.2491, 0.4255, 0.3503]]}}, "values": {"formation_energy_eV_per_atom": -0.481, "energy_above_hull_meV_per_atom": 0, "cohesive_energy_eV_per_atom": 6.16, "band_gap_eV": 0.0, "states_at_fermi_level_per_eV_per_atom": 0.05, "unenhanced_sommerfeld_coefficient_mJ_per_K2_per_mol_of_atoms": 0.12, "density_g_per_cm3": 2.78, "volume_Å3_per_atom": 10.0, "magnetic_order": "none", "dimensions_of_bonding": 3, "is_polar": false, "nearest_neighbours_Å": {"B–B": 1.65, "Ca–B": 3.02, "Y–B": 3.03}, "neighbours": {"Ca1 and Ca2": "24 B at 3.02 to 3.04 Å", "Y": "24 B (20 at 3.03 and 4 at 3.04 Å)", "B1": "5 B (1 at 1.66 and 4 at 1.75 Å) and 4 Ca (2 at 3.02 and 2 at 3.03 Å)", "B2": "5 B (1 at 1.65 and 4 at 1.74 Å), 2 Y at 3.03 Å and 2 Ca at 3.04 Å", "B3, B4 and B5": "5 B at 1.66 to 1.75 Å, 3 Ca at 3.02 to 3.04 Å and 1 Y at 3.03 to 3.04 Å"}, "lowest_mixture_of_other_formulas": [{"formula": "CaB6", "space_group": "Pm-3m", "share_of_atoms": 0.5, "formation_energy_eV_per_atom": -0.477, "structure_is_from": "the Materials Project"}, {"formula": "CaYB12", "space_group": "P4/mmm", "share_of_atoms": 0.5, "formation_energy_eV_per_atom": -0.48, "structure_is_by_analogy": true}], "energy_above_that_mixture_meV_per_atom": -2}, "notes_on_the_results": {"notes": ["The formation energy is relative to fcc Ca, hcp Y (ferromagnetic in r²SCAN, unlike the real metal; the moments lower it by about 40 meV per atom) and α-rhombohedral B.", "The relaxed crystal is itself among the listed phases, one built by analogy with a form of LaSm₃B₂₄.", "No moments survive from a start with parallel spins."]}, "run_times": {"relaxation_and_ground_state": ["The learned potential PET-MAD, first guess at the structure, which DFT may not use (28 atoms): 30 s on 4 vCPUs (AMD EPYC).", "r²SCAN single point, 2 runs (28 atoms): 15 s (120 k-points, light settings) and 21 s (36 k-points, spin-polarised) on 4 vCPUs (AMD EPYC).", "r²SCAN single point, 2 runs (28 atoms): 12 s (288 k-points) and 16 s (120 k-points, spin-polarised, light settings) on 16 vCPUs (AMD EPYC).", "r²SCAN relaxation (28 atoms, 160 k-points, 5 steps): 12 s on 16 vCPUs (AMD EPYC).", "r²SCAN single point with band energies (28 atoms, 180 k-points, bands at 137 k-points): 20 s on 16 vCPUs (AMD EPYC).", "Together these used 20 vCPU-minutes."]}}